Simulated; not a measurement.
{"step": "H in the O vacancy → the vacancy + H on a nearby anion, in a cell of charge +1", "site": "a vacancy of O", "place": "0.6 Å into the amorphous HfO₂ from interface 2, amorphous HfO₂ over amorphous SiO₂", "stack": "amorphous HfO₂ on amorphous SiO₂", "series": ["the reactions of one O vacancy (at O216, a vacancy of O) in a stack of amorphous HfO₂ on amorphous SiO₂, by the reagent", "the step H in the O vacancy → the vacancy + H on a nearby anion, in a cell of charge +1, at the O vacancy of amorphous SiO₂ in a stack of amorphous HfO₂ on amorphous SiO₂, by its depth at interface 2, amorphous HfO₂ over amorphous SiO₂"], "model": "The clean cell has 225 atoms and is 11.0 × 11.0 Å in the plane. It repeats 12 Å of amorphous HfO₂ and 12 Å of amorphous SiO₂, with no vacuum. The periodic stack has 12 Å of amorphous HfO₂ and 12 Å of amorphous SiO₂, with two abrupt interfaces and no hydrogen. Both glasses were melted and quenched together, with walls to keep their cations from mixing, on the learned potential NEP89, and then annealed on the learned potential PET-MAD, while a restraint kept the layers from polarising along the normal. This one was chosen from 12 that r²SCAN relaxed, by their energies, gaps, built-in fields and odd coordinations. r²SCAN aged it by keeping whichever of 441 local disturbances lowered it, and relaxed its atoms and its period at a fixed area. It is one model of many possible local structures.", "method": "Plane-wave PAW DFT in our DFT code, with waves that fade out about a cutoff of 510 eV and end at 561, the one k-point (¼, ¼, ¼) and 0.01 eV of Gaussian smearing. A model of springs sketched routes for this step, with its possible partners and the sides from which they meet. A learned potential followed those, and proposed 4 routes. The meta-GGA r²SCAN took a single point at each one's top, and relaxed the ends of the lowest 2, with all atoms free in a fixed lattice. It ran a climbing-image nudged elastic band of five inner images on 1 of them. The screened hybrid HSE06 then relaxed that route's ends and band again. The values in the double range-separated hybrid HISS are single points on HSE06's structures. A charge's periodic images are removed by this study's own solution of Komsa and Pasquarello's model for layered dielectrics. A band edge is the bulk's in the same functional, lined up by the potential in its layer. Every functional's start, top and end were solved with a search for lower electronic states. This is one step at one site of one model, and another mechanism can be lower. The energies have no vibrations, tunnelling or temperature.", "known_errors": "Against 10 measured activation energies of H₂'s reaction with dangling bonds and of the H's loss, with zero-point terms, HSE06 was 0.35 eV off on average (16% of their size). That missed our marks, but beat predicting no change between like cases. The others' mean misses were: HISS 0.36 eV (17%), r²SCAN 0.39 eV (18%). At the Si and Ge of a channel, its barriers counted from H₂ in the gas were on average 0.33 eV too low (21%), and its energies to free an H atom 0.48 eV too high (18%). Some of the measured barriers count from H₂ dissolved in the oxide, which could move that first error by 0.1 eV (6%) either way. Those are all in Si, SiGe, SiC or SiO₂, and no other material's, passivant's or step's energy was checked. In 162 cases drawn at random, a wider search from another seed found a top over 0.1 eV lower in r²SCAN for 11, by up to 1.05 eV (65% of its barrier). In 124 cases, VASP's r²SCAN barrier on the same structures differed by 0.01 eV on average (0.9%).", "notes": ["In HSE06 and r²SCAN the program warned that an end may lie above its minimum, which would make the barrier from it too low.", "In HSE06 the path from the end has to climb at least 1.62 eV out of a well past the top, which is more than its barrier. So no rate is given that way.", "In HSE06 the path passes a well of at least 1.62 eV, so it is more than one step, and only one of its tops was climbed.", "In HSE06 the path dips at least 0.21 eV under its start on that side of the top, so the barrier from that dip is higher.", "In r²SCAN the end lies under 0.03 eV below the top, and so is hardly a minimum.", "In r²SCAN the path from the end has to climb at least 0.96 eV out of a well past the top, which is more than its barrier. So no rate is given that way.", "In r²SCAN the path passes a well of at least 0.96 eV, so it is more than one step, and only one of its tops was climbed.", "In r²SCAN the path dips at least 0.15 eV under its start on that side of the top, so the barrier from that dip is higher.", "In r²SCAN another route's end, with the products placed otherwise, lies 0.17 eV under this one's, so the barrier from there is that much higher."], "conventions": "The reaction energy is the end's less the start's. Each is this route's own local minimum, with the reactants or the products side by side, and their lowest form can lie well under it. Atoms keep their numbers in the clean stack, but for added ones and the site's own H, which follow those, and z runs across the layers. Each near atom is given in one periodic image, so a bond may cross the cell's edge. An IAO charge is an atom's charge in our DFT code's intrinsic atomic orbitals. This thin cell's gap is wider than the bulk's, so it can hold a carrier on atoms that it would leave in a thick layer.", "bonds_in_HSE06": {"broken": ["Hf28–H226", "O62–Si150", "Si150–H226"], "formed": ["Hf13–O70", "O42–Si150", "O62–H226"]}, "barrier_eV": {"HSE06": 1.92, "HISS": 2.17, "r²SCAN": 1.97}, "reverse_barrier_eV": {"HSE06": 0.04, "HISS": 0.06, "r²SCAN": 0.0}, "reaction_energy_eV": {"HSE06": 1.88, "HISS": 2.11, "r²SCAN": 1.97}, "agreement_of_the_functionals": {"spread_of_the_barrier": "0.25 eV, or 13% of HSE06's barrier", "all_give_the_reaction_energy_one_sign": true}, "paths": {"HSE06": {"distance_along_it_angstrom": [0.0, 2.02, 4.06, 6.67, 8.55, 10.26, 10.67], "uncorrected_energy_eV": [0.0, 0.43, 1.42, -0.21, 0.8, 1.88, 1.84], "lengths_angstrom": {"Hf13–O70": [2.92, 2.21, 2.22, 2.25, 2.33, 2.3, 2.3], "Hf28–H226": [2.26, 2.55, 4.19, 5.49, 5.49, 4.32, 4.34], "O42–Si150": [3.82, 3.94, 3.61, 3.38, 2.3, 1.98, 2.17], "O62–Si150": [1.67, 1.71, 1.81, 1.69, 2.14, 2.79, 2.84], "O62–H226": [2.54, 2.39, 2.25, 2.51, 2.32, 1.16, 1.02], "Si150–H226": [1.48, 1.46, 1.46, 1.43, 1.42, 1.78, 1.99]}}, "r²SCAN": {"distance_along_it_angstrom": [0.0, 1.92, 4.31, 6.63, 8.46, 10.15, 10.3], "uncorrected_energy_eV": [0.0, 0.81, 0.77, -0.15, 0.73, 1.93, 1.93], "lengths_angstrom": {"Hf13–O70": [2.93, 2.22, 2.23, 2.47, 2.78, 2.31, 2.31], "Hf28–H226": [2.3, 2.8, 4.81, 5.54, 5.33, 4.3, 4.3], "O42–Si150": [3.83, 3.8, 3.45, 3.33, 1.9, 2.04, 2.11], "O62–Si150": [1.68, 1.75, 1.75, 1.69, 2.73, 2.81, 2.83], "O62–H226": [2.53, 2.33, 2.27, 2.48, 2.36, 1.12, 1.07], "Si150–H226": [1.48, 1.46, 1.45, 1.43, 1.43, 1.84, 1.91]}}}, "hydrogen's_vibrations_in_r²SCAN": {"moving_atoms_with_all_others_held": ["H226"], "harmonic_modes_per_cm": {"start": [798, 1000, 2204], "top": [847, 1193, 1381], "end": [859, 1313, 1868]}, "note": "The top's unstable mode needs atoms that are held here, so it isn't among these, and the top's zero-point term keeps a mode too many.", "zero_point_energy_to_add_eV": {"barrier": {"H": -0.036, "D": -0.025}, "reverse_barrier": {"H": -0.038, "D": -0.027}, "reaction_energy": {"H": 0.002, "D": 0.002}}}, "electrons_in_HSE06": {"gap of amorphous HfO₂, eV": 5.55, "start": {"iao_charges": {"H226": -0.23, "Si150": 1.59, "Hf28": 1.55, "O62": -0.88}}, "top": {"iao_charges": {"H226": 0.22, "Si150": 1.04, "Hf28": 1.61, "O62": -0.81}, "localised orbitals over the valence edge of amorphous HfO₂": [{"eV": 1.35, "spin": "both", "filling": 1.0, "largest_shares": {"Si150": 0.32, "H226": 0.23, "O62": 0.13, "O96": 0.08}}]}, "end": {"iao_charges": {"H226": 0.32, "Si150": 0.93, "Hf28": 1.61, "O62": -0.79}, "localised orbitals over the valence edge of amorphous HfO₂": [{"eV": 1.47, "spin": "both", "filling": 1.0, "largest_shares": {"Si150": 0.42, "H226": 0.17, "O96": 0.09, "O208": 0.08}}]}}, "ends_in_HSE06": {"start": [{"atom": "H226", "bonds_angstrom": {"Si150": 1.482, "Hf28": 2.259}, "bond_angles_degrees": [133.7]}, {"atom": "Si150", "bonds_angstrom": {"H226": 1.482, "O96": 1.583, "O208": 1.607, "O62": 1.67}, "bond_angles_degrees": [94.0, 103.4, 107.4, 109.2, 114.8, 127.2]}, {"atom": "Hf28", "bonds_angstrom": {"O75": 1.997, "O183": 2.014, "O115": 2.045, "O92": 2.11, "O89": 2.176, "H226": 2.259, "O212": 2.309}}, {"atom": "O62", "bonds_angstrom": {"Si150": 1.67, "Si132": 1.702, "Hf21": 2.443}, "bond_angles_degrees": [89.8, 120.2, 124.0]}], "end": [{"atom": "H226", "bonds_angstrom": {"O62": 1.022}}, {"atom": "Si150", "bonds_angstrom": {"O96": 1.636, "O208": 1.682, "O42": 2.172}, "bond_angles_degrees": [92.1, 96.2, 105.3]}, {"atom": "Hf28", "bonds_angstrom": {"O75": 1.996, "O183": 2.03, "O115": 2.05, "O92": 2.103, "O89": 2.151, "O212": 2.263}}, {"atom": "O62", "bonds_angstrom": {"H226": 1.022, "Si132": 1.701, "Hf21": 2.203}, "bond_angles_degrees": [107.8, 111.7, 124.9]}]}, "near_atoms_in_HSE06_angstrom": {"start": {"H226": [-1.42, -0.85, 2.32], "O62": [-0.34, 0.65, 0.58], "Si150": [-0.51, -0.9, 1.16], "O208": [1.01, -0.99, 1.69], "Si132": [-1.65, 1.71, 0.31], "O199": [-2.2, 1.27, -1.12], "Hf21": [1.29, 1.13, 2.33], "O87": [1.59, -1.26, -2.09], "O96": [-1.0, -2.18, 0.37], "O75": [-2.6, 1.39, 1.55], "O158": [-0.82, -2.05, -2.51], "O42": [1.81, -3.38, -0.6], "Si130": [2.63, -2.11, -1.19], "O118": [-1.07, 3.24, 0.29], "O115": [-0.44, 1.41, 3.28], "O85": [0.99, 3.12, 1.84], "Si127": [-2.39, -3.09, 0.37], "O169": [-3.57, -2.17, 0.9], "O102": [1.45, -0.38, 4.01], "Hf28": [-2.39, 0.85, 3.46], "Hf16": [2.3, -2.03, 3.0], "Si146": [-0.11, 4.15, 1.24], "O92": [-1.77, -0.7, 4.75], "O212": [-3.98, -0.83, 3.42], "O157": [-2.3, -4.33, 1.42], "Hf22": [-0.32, -2.08, 5.36], "O81": [-1.33, -3.87, 4.36], "Hf13": [-3.68, -1.44, 5.42], "O70": [-4.29, -3.7, 3.67]}, "top, those over 0.1 Å from the start": {"H226": [0.0, 0.0, 0.0], "O62": [0.04, 1.06, 0.48], "Si150": [0.25, -1.72, 0.38], "O208": [1.1, -1.16, 1.7], "Si132": [-1.44, 1.81, 0.3], "O199": [-2.05, 1.33, -1.11], "Hf21": [1.22, 1.04, 2.28], "O87": [1.65, -1.27, -2.25], "O96": [-0.75, -2.89, 0.92], "O75": [-2.37, 1.36, 1.54], "O42": [1.61, -2.99, -0.31], "Si130": [2.66, -1.99, -1.23], "O118": [-1.06, 3.41, 0.31], "O85": [1.0, 3.18, 1.95], "Si127": [-2.32, -3.23, 0.6], "O169": [-3.27, -2.06, 1.12], "Hf16": [2.35, -2.04, 3.1], "Si146": [-0.03, 4.21, 1.26], "O92": [-1.8, -0.73, 4.63], "O212": [-3.99, -0.66, 3.38], "O157": [-2.68, -4.53, 1.5], "Hf13": [-3.75, -1.55, 5.28], "O70": [-4.37, -3.3, 3.94]}, "end, those over 0.1 Å from the start": {"H226": [0.04, 0.26, -0.05], "O62": [0.06, 1.16, 0.44], "Si150": [0.15, -1.68, 0.38], "O208": [1.05, -1.12, 1.69], "Si132": [-1.48, 1.86, 0.29], "O199": [-2.05, 1.36, -1.12], "O87": [1.65, -1.29, -2.25], "O96": [-0.76, -2.9, 0.98], "O75": [-2.36, 1.35, 1.53], "O42": [1.65, -3.06, -0.36], "Si130": [2.65, -2.02, -1.23], "O118": [-1.1, 3.45, 0.33], "O85": [0.98, 3.19, 1.96], "Si127": [-2.33, -3.23, 0.6], "O169": [-3.29, -2.07, 1.11], "Si146": [-0.04, 4.24, 1.28], "O92": [-1.8, -0.73, 4.63], "O212": [-3.99, -0.67, 3.38], "O157": [-2.7, -4.54, 1.49], "Hf13": [-3.75, -1.55, 5.28], "O70": [-4.37, -3.32, 3.94]}}, "run_times": ["r²SCAN relaxation in our DFT code (225 atoms): 109 s on 16 vCPUs (AMD EPYC).", "r²SCAN single point with a search for lower states in our DFT code, 4 runs (225 atoms): 203 to 685 s each on 16 vCPUs (AMD EPYC, Intel Xeon).", "sketches of the reaction's routes from a model of springs: 4 s on 2 vCPUs (AMD EPYC).", "searches for saddles and their ends with a learned potential, and not DFT (225 atoms): 74 s on one shared H100.", "r²SCAN single point in our DFT code, 4 runs (225 atoms): 72 to 85 s each on 16 vCPUs (Intel Xeon 6975P-C).", "r²SCAN relaxation of a reaction's end in our DFT code, 6 runs (225 atoms): 167 to 466 s each on 16 vCPUs (AMD EPYC 9755, Intel Xeon, Intel Xeon 6975P-C).", "r²SCAN elastic band in our DFT code (225 atoms): 1,936 s on 16 vCPUs (AMD EPYC).", "HSE06 relaxation in our DFT code (225 atoms): 633 s on 16 vCPUs (AMD EPYC).", "HSE06 single point with a search for lower states in our DFT code (225 atoms): 48 s on one H200.", "HSE06 relaxation of a reaction's end in our DFT code (225 atoms): 2,520 s on 16 vCPUs (Intel Xeon).", "HSE06 relaxation of a reaction's end in our DFT code (225 atoms): 24 s on one H100.", "HSE06 elastic band in our DFT code (225 atoms): 12,628 s on 32 vCPUs (Intel Xeon).", "HSE06 single point with a search for lower states in our DFT code, 3 runs (225 atoms): 48 to 49 s each on one H100.", "HISS single point with a search for lower states in our DFT code, 3 runs (225 atoms): 66 s each on one H100.", "HISS single point with a search for lower states in our DFT code (225 atoms): 75 s on one H200.", "r²SCAN displacements of hydrogen in our DFT code, 3 runs (225 atoms): 418 to 656 s each on 16 vCPUs (Intel Xeon)."]}